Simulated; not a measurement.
{"formula": "LiCa2LaSe4", "space_group": "P2/m", "property": "spin–orbit splittings at the band edges", "method": {"name": "r²SCAN with spin–orbit coupling", "program": "dft", "known_error": "In our tests on 11 semiconductors with no atom heavier than tellurium, r²SCAN's split-off energies were typically 5% under the measured ones (in Carrier and Wei, arXiv:cond-mat/0403409), while its gaps are usually too narrow, and its spin splittings have had only one test against measurement (Sakano et al., arXiv:1205.3005)."}, "notes": ["The bands, and so the gap, were made self-consistent with spin–orbit coupling, with no atom moved.", "The crystal has an inversion, which with time reversal keeps every level twofold, so no band's spins are split.", "The remaining notes are on the crystal's structure and ground state.", "The gap in r²SCAN+rVV10 is typically 20 to 30% too narrow, by our tests."], "values": {"r²SCAN_gap_without_the_coupling_eV": 1.75, "r²SCAN_gap_with_the_coupling_eV": 1.65, "valence_top_at": "Γ", "conduction_bottom_at": "Γ", "valence_split_off_energy_eV": 0.37, "valence_spin_splitting_meV": 0, "valence_spin_splitting_coefficient_α_eV_Å": 0, "conduction_spin_splitting_meV": 0, "conduction_spin_splitting_coefficient_α_eV_Å": 0}, "structure": {"cell": {"a": 7.152, "b": 4.234, "c": 7.26, "beta": 108.87}, "sites": [["Li", "1a", 0, 0, 0], ["Ca", "1f", 0, 0.5, 0.5], ["Ca", "1g", 0.5, 0, 0.5], ["La", "1e", 0.5, 0.5, 0], ["Se", "2m", 0.243, 0, 0.7495], ["Se", "2n", 0.2492, 0.5, 0.252]], "relaxed_in": "r²SCAN+rVV10", "starting_structure": "a calculated one from the Alexandria database"}, "ground_state": {"method": "r²SCAN+rVV10", "program": "dft", "energy_above_hull_meV_per_atom": 42, "magnetic_order": "none"}, "notes_on_the_results": {"notes": ["Without the coupling, the valence edge at Γ has three levels within 94 meV. With it, the second pair of levels there lies 57 meV lower than the first, and the third 405 meV lower. That fits one threefold level which the crystal field has split, with a split-off energy of 370 meV, though the levels' orbitals weren't examined.", "Without the coupling, the conduction edge isn't a threefold level that lies clear of the other bands, so it gets no split-off energy."]}, "run_times": {"this_property": ["r²SCAN single point, 2 runs (8 atoms): 7 s (48 k-points) and 26 s (200 k-points) on 4 vCPUs (Intel Xeon).", "r²SCAN single point with band energies, 2 runs (8 atoms, 48 k-points): 15 s (bands at 5 k-points) and 30 s (bands at 114 k-points) on 4 vCPUs (Intel Xeon).", "r²SCAN+SOC single point with band energies (8 atoms, 48 k-points, with a search for the band edges over many further k-points): 25 s on 16 vCPUs (Intel Xeon).", "Together these used 12 vCPU-minutes."]}}